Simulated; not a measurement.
{"formula": "HfTiAg", "space_group": "P4/nmm", "property": "plasma frequency and Fermi velocity", "method": {"name": "r²SCAN", "program": "The DFT code and BoltzTraP2 26.3.1", "known_error": "In our tests on 28 metals, its plasma frequencies missed the measured ones by 13% in the median and were mostly too high, most of all in the magnets Fe and FeSn, at 1.7 and 2.6 times the measured."}, "notes": ["BoltzTraP2 interpolated the bands from 640 irreducible k-points. The sums over the Fermi surface are at 300 K, without spin–orbit coupling, averaged over magnetic domains. The plasma frequency is Drude's, unscreened. All electrons are taken to have one mean free path λ, which isn't calculated. Correlations that make electrons heavier are left out.", "These are the figures of the magnetic order that is given, and can change much with that order."], "caution": "The crystal's structure or ground state is in some doubt; see the notes after the results.", "values": {"plasma_frequency_eV": 2.81, "rms_fermi_velocity_1e5_m_per_s": 3.37, "resistivity_times_mean_free_path_1e-16_ohm_m2": 21.9, "lowest_plasma_frequency_eV": 2.72, "highest_plasma_frequency_eV": 2.86, "resistivity_times_mean_free_path_along_best_axis_1e-16_ohm_m2": 20.2, "resistivity_times_mean_free_path_along_worst_axis_1e-16_ohm_m2": 26.3}, "structure": {"origin_choice": 2, "cell": {"a": 3.471, "c": 9.31}, "sites": [["Hf", "2c", 0.25, 0.25, 0.2506], ["Ti", "2c", 0.25, 0.25, 0.9342], ["Ag", "2c", 0.25, 0.25, 0.5806]], "relaxed_in": "r²SCAN", "starting_structure": "a calculated one from the Alexandria database"}, "ground_state": {"method": "r²SCAN", "program": "dft", "energy_above_hull_meV_per_atom": 30, "magnetic_order": "antiferromagnetic", "kind_of_order_is_decided_in_this_method": false}, "notes_on_the_results": {"notes": ["The plasma frequency is 2.86 eV in the ab plane and 2.72 along c, with a root mean square of 2.81. On their own k-mesh, these sums have 0.50 states per eV and atom at the Fermi level.", "The resistivity times λ is 20.2 × 10⁻¹⁶ Ω m² in the ab plane and 26.3 along c, with a harmonic mean of 21.9.", "The remaining notes are on the crystal's structure and ground state.", "The magnetic order is undecided, since the lowest states are too close to rank with confidence. Only some starts reach its moments, and DFT often gives such a metal moments that the real one lacks, so this one's may not be real.", "In its magnetic order, a distortion strains the crystal by up to 0.5% and shifts atoms by up to 0.02 Å, which is averaged out in the structure that is given."]}, "run_times": {"this_property": ["r²SCAN single point with band energies, 5 runs (12 atoms, 384 k-points, spin-polarised): from 41 s (bands at 104 k-points) to 83 s (bands at 320 k-points) on 16 vCPUs (AMD EPYC), summing to 5.5 min.", "BoltzTraP2, band interpolation and Boltzmann transport, 3 runs (12 atoms, 20 bands): from 3 s (104 irreducible k-points) to 7 s (640 irreducible k-points) on 4 vCPUs (AMD EPYC), summing to 14 s.", "Together these used 89 vCPU-minutes."]}}